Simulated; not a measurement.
{"formula": "BaLaCuTe3", "space_group": "Pnma", "property": "infrared spectrum", "method": {"name": "r²SCAN+rVV10, from the harmonic vibrations at Γ and the Born charges, with the response to a field in r²SCAN", "program": "dft", "known_error": "In our tests of r²SCAN on 200 measured infrared and Raman lines of 41 crystals, half of the frequencies were within 1.6% and nine in ten within 7%, soft ones worst, but no intensity was compared with a measurement."}, "notes": ["By symmetry, the optical modes are 12Ag + 6B1g + 12B2g + 6B3g, seen in Raman spectra alone; 11B1u + 5B2u + 11B3u, seen in infrared spectra alone; and 6Au, seen in neither.", "Only a few kinds of bond are examined in naming a mode's motion, so it may also stretch others.", "The lines are at their harmonic, transverse frequencies. Stability away from Γ wasn't calculated. Intensities are areas, averaged over directions and for a mole of the formula as it's written. A relative one has the largest as 100, and is null where symmetry forbids the line. Brackets give the direction of the field that is absorbed. Only the main shares of the kinetic energy are given.", "The values leave out spin–orbit coupling.", "The remaining notes are on the crystal's structure and ground state.", "r²SCAN+rVV10 puts Cu's and Ag's filled d levels too high, so such a compound's gap is typically 0.6 to 1.1 eV too narrow, and can close.", "With spin–orbit coupling a gap in r²SCAN+rVV10 is usually too narrow, so it needn't be nearer the real one than the gap without."], "caution": "The crystal's structure or ground state is in some doubt; see the notes after the results.", "values": {"infrared_active_lines": 27, "strongest_line_cm-1": 121, "its_intensity_km_per_mol": 329, "total_intensity_km_per_mol": 976, "highest_polar_longitudinal_frequency_cm-1": 177, "lines": [{"frequency_cm-1": 20, "symmetry": "Ag", "relative_intensity": null, "raman_active": true, "kinetic_energy": "Te 46%, Ba 30%, La 21%"}, {"frequency_cm-1": 29, "symmetry": "Ag", "relative_intensity": null, "raman_active": true, "kinetic_energy": "Te 49%, La 39%"}, {"frequency_cm-1": 34, "symmetry": "B3u (∥ a)", "relative_intensity": 0, "raman_active": false, "kinetic_energy": "Te 46%, La 31%, Ba 20%"}, {"frequency_cm-1": 37, "symmetry": "B1g", "relative_intensity": null, "raman_active": true, "kinetic_energy": "Te 49%, La 37%"}, {"frequency_cm-1": 40, "symmetry": "B2g", "relative_intensity": null, "raman_active": true, "kinetic_energy": "Te 43%, Ba 40%"}, {"frequency_cm-1": 42, "symmetry": "B3g", "relative_intensity": null, "raman_active": true, "kinetic_energy": "Te 44%, Cu 30%, Ba 16%"}, {"frequency_cm-1": 45, "symmetry": "Au", "relative_intensity": null, "raman_active": false, "kinetic_energy": "Te 48%, La 34%, Cu 15%"}, {"frequency_cm-1": 46, "symmetry": "B1u (∥ c)", "relative_intensity": 0, "raman_active": false, "kinetic_energy": "Te 49%, Ba 34%, Cu 16%"}, {"frequency_cm-1": 46, "symmetry": "B1g", "relative_intensity": null, "raman_active": true, "kinetic_energy": "Cu 48%, Te 42%"}, {"frequency_cm-1": 50, "symmetry": "B3g", "relative_intensity": null, "raman_active": true, "kinetic_energy": "Te 48%, La 41%"}, {"frequency_cm-1": 50, "symmetry": "B3u (∥ a)", "relative_intensity": 0, "raman_active": false, "kinetic_energy": "Te 63%, Cu 23%"}, {"frequency_cm-1": 51, "symmetry": "B2g", "relative_intensity": null, "raman_active": true, "kinetic_energy": "Te 55%, La 20%"}, {"frequency_cm-1": 51, "symmetry": "Au", "relative_intensity": null, "raman_active": false, "kinetic_energy": "Te 44%, Cu 30%, La 16%"}, {"frequency_cm-1": 53, "symmetry": "Ag", "relative_intensity": null, "raman_active": true, "kinetic_energy": "Te 52%, Cu 24%, Ba 21%"}, {"frequency_cm-1": 55, "symmetry": "B2u (∥ b)", "relative_intensity": 1, "raman_active": false, "kinetic_energy": "Cu 50%, Te 32%, La 18%"}, {"frequency_cm-1": 56, "symmetry": "B2g", "relative_intensity": null, "raman_active": true, "kinetic_energy": "Te 52%, Ba 25%"}, {"frequency_cm-1": 62, "symmetry": "B3u (∥ a)", "relative_intensity": 8, "raman_active": false, "kinetic_energy": "Te 55%, Cu 23%, La 22%"}, {"frequency_cm-1": 63, "symmetry": "B1u (∥ c)", "relative_intensity": 2, "raman_active": false, "kinetic_energy": "Ba 47%, Te 35%, Cu 16%"}, {"frequency_cm-1": 64, "symmetry": "Ag", "relative_intensity": null, "raman_active": true, "kinetic_energy": "Te 49%, Cu 30%, La 17%"}, {"frequency_cm-1": 66, "symmetry": "Au", "relative_intensity": null, "raman_active": false, "kinetic_energy": "Ba 59%, Te 23%, Cu 18%"}, {"frequency_cm-1": 70, "symmetry": "B1u (∥ c)", "relative_intensity": 8, "raman_active": false, "kinetic_energy": "Te 48%, Cu 28%"}, {"frequency_cm-1": 71, "symmetry": "B2g", "relative_intensity": null, "raman_active": true, "kinetic_energy": "Ba 46%, Te 28%, Cu 26%"}, {"frequency_cm-1": 72, "symmetry": "B3g", "relative_intensity": null, "raman_active": true, "kinetic_energy": "Ba 52%, Cu 32%, Te 16%"}, {"frequency_cm-1": 74, "symmetry": "Ag", "relative_intensity": null, "raman_active": true, "kinetic_energy": "Ba 61%, Te 28%"}, {"frequency_cm-1": 78, "symmetry": "B1g", "relative_intensity": null, "raman_active": true, "kinetic_energy": "Ba 57%, Cu 24%, La 17%"}, {"frequency_cm-1": 80, "symmetry": "B3u (∥ a)", "relative_intensity": 1, "raman_active": false, "kinetic_energy": "Ba 59%, Te 32%"}, {"frequency_cm-1": 83, "symmetry": "B2u (∥ b)", "relative_intensity": 0, "raman_active": false, "kinetic_energy": "Ba 67%, La 20%"}, {"frequency_cm-1": 86, "symmetry": "B3u (∥ a)", "relative_intensity": 11, "raman_active": false, "kinetic_energy": "Ba 58%, Te 22%"}, {"frequency_cm-1": 86, "symmetry": "B2g", "relative_intensity": null, "raman_active": true, "kinetic_energy": "Cu 30%, Te 28%, Ba 23%"}, {"frequency_cm-1": 88, "symmetry": "B1u (∥ c)", "relative_intensity": 17, "raman_active": false, "kinetic_energy": "Ba 49%, Te 39%"}, {"frequency_cm-1": 94, "symmetry": "Ag", "relative_intensity": null, "raman_active": true, "kinetic_energy": "Ba 59%, Te 30%"}, {"frequency_cm-1": 99, "symmetry": "B2u (∥ b)", "relative_intensity": 2, "raman_active": false, "kinetic_energy": "Te 99%"}, {"frequency_cm-1": 100, "symmetry": "B1g", "relative_intensity": null, "raman_active": true, "kinetic_energy": "Te 99%"}, {"frequency_cm-1": 101, "symmetry": "Au", "relative_intensity": null, "raman_active": false, "kinetic_energy": "Te 70%, Cu 28%", "motion": "stretches Cu–Te"}, {"frequency_cm-1": 105, "symmetry": "B1u (∥ c)", "relative_intensity": 7, "raman_active": false, "kinetic_energy": "Te 36%, La 30%, Cu 21%"}, {"frequency_cm-1": 105, "symmetry": "B3g", "relative_intensity": null, "raman_active": true, "kinetic_energy": "Te 80%, Cu 18%", "motion": "stretches Cu–Te"}, {"frequency_cm-1": 107, "symmetry": "B2u (∥ b)", "relative_intensity": 4, "raman_active": false, "kinetic_energy": "Te 66%, Cu 29%", "motion": "stretches Cu–Te"}, {"frequency_cm-1": 109, "symmetry": "B3g", "relative_intensity": null, "raman_active": true, "kinetic_energy": "Te 59%, Ba 25%"}, {"frequency_cm-1": 110, "symmetry": "B1g", "relative_intensity": null, "raman_active": true, "kinetic_energy": "Te 54%, Cu 28%", "motion": "stretches Cu–Te"}, {"frequency_cm-1": 113, "symmetry": "Au", "relative_intensity": null, "raman_active": false, "kinetic_energy": "Te 60%, Ba 21%"}, {"frequency_cm-1": 113, "symmetry": "B2g", "relative_intensity": null, "raman_active": true, "kinetic_energy": "Te 64%, Ba 27%"}, {"frequency_cm-1": 114, "symmetry": "B1u (∥ c)", "relative_intensity": 0, "raman_active": false, "kinetic_energy": "Te 78%"}, {"frequency_cm-1": 115, "symmetry": "B2g", "relative_intensity": null, "raman_active": true, "kinetic_energy": "Te 72%, Ba 20%"}, {"frequency_cm-1": 117, "symmetry": "B3u (∥ a)", "relative_intensity": 0, "raman_active": false, "kinetic_energy": "Te 97%"}, {"frequency_cm-1": 117, "symmetry": "Au", "relative_intensity": null, "raman_active": false, "kinetic_energy": "Te 55%, La 40%"}, {"frequency_cm-1": 117, "symmetry": "Ag", "relative_intensity": null, "raman_active": true, "kinetic_energy": "Te 79%"}, {"frequency_cm-1": 117, "symmetry": "B3g", "relative_intensity": null, "raman_active": true, "kinetic_energy": "Te 53%, La 45%"}, {"frequency_cm-1": 121, "symmetry": "B2u (∥ b)", "relative_intensity": 100, "raman_active": false, "kinetic_energy": "Te 48%, La 41%"}, {"frequency_cm-1": 121, "symmetry": "B1g", "relative_intensity": null, "raman_active": true, "kinetic_energy": "Te 53%, La 37%"}, {"frequency_cm-1": 121, "symmetry": "B1u (∥ c)", "relative_intensity": 7, "raman_active": false, "kinetic_energy": "Te 68%, La 15%"}, {"frequency_cm-1": 121, "symmetry": "Ag", "relative_intensity": null, "raman_active": true, "kinetic_energy": "Te 90%"}, {"frequency_cm-1": 122, "symmetry": "B2g", "relative_intensity": null, "raman_active": true, "kinetic_energy": "Te 63%, La 18%, Cu 18%"}, {"frequency_cm-1": 126, "symmetry": "B3u (∥ a)", "relative_intensity": 31, "raman_active": false, "kinetic_energy": "Cu 46%, Te 37%", "motion": "stretches Cu–Te"}, {"frequency_cm-1": 127, "symmetry": "Ag", "relative_intensity": null, "raman_active": true, "kinetic_energy": "Te 39%, Cu 38%, La 22%", "motion": "stretches Cu–Te"}, {"frequency_cm-1": 130, "symmetry": "B3u (∥ a)", "relative_intensity": 7, "raman_active": false, "kinetic_energy": "Cu 49%, Te 32%, La 15%", "motion": "stretches Cu–Te"}, {"frequency_cm-1": 133, "symmetry": "B1u (∥ c)", "relative_intensity": 3, "raman_active": false, "kinetic_energy": "Cu 59%, Te 34%", "motion": "stretches Cu–Te"}, {"frequency_cm-1": 133, "symmetry": "Ag", "relative_intensity": null, "raman_active": true, "kinetic_energy": "Cu 48%, Te 46%", "motion": "stretches Cu–Te"}, {"frequency_cm-1": 134, "symmetry": "B3u (∥ a)", "relative_intensity": 0, "raman_active": false, "kinetic_energy": "Te 67%, Ba 27%"}, {"frequency_cm-1": 138, "symmetry": "B2g", "relative_intensity": null, "raman_active": true, "kinetic_energy": "Te 68%, Cu 30%", "motion": "stretches Cu–Te"}, {"frequency_cm-1": 138, "symmetry": "B1u (∥ c)", "relative_intensity": 0, "raman_active": false, "kinetic_energy": "Te 98%"}, {"frequency_cm-1": 141, "symmetry": "B2g", "relative_intensity": null, "raman_active": true, "kinetic_energy": "Te 68%, Cu 25%"}, {"frequency_cm-1": 145, "symmetry": "B2g", "relative_intensity": null, "raman_active": true, "kinetic_energy": "La 67%, Te 16%"}, {"frequency_cm-1": 146, "symmetry": "B3u (∥ a)", "relative_intensity": 9, "raman_active": false, "kinetic_energy": "Te 40%, La 33%, Cu 27%", "motion": "stretches Cu–Te"}, {"frequency_cm-1": 147, "symmetry": "B1u (∥ c)", "relative_intensity": 19, "raman_active": false, "kinetic_energy": "La 36%, Cu 35%, Te 28%", "motion": "stretches Cu–Te"}, {"frequency_cm-1": 150, "symmetry": "Ag", "relative_intensity": null, "raman_active": true, "kinetic_energy": "Te 56%, La 43%"}, {"frequency_cm-1": 151, "symmetry": "B3u (∥ a)", "relative_intensity": 48, "raman_active": false, "kinetic_energy": "Te 56%, La 43%"}, {"frequency_cm-1": 153, "symmetry": "Ag", "relative_intensity": null, "raman_active": true, "kinetic_energy": "La 37%, Te 36%, Cu 25%", "motion": "stretches Cu–Te"}, {"frequency_cm-1": 155, "symmetry": "B1u (∥ c)", "relative_intensity": 9, "raman_active": false, "kinetic_energy": "La 63%, Te 34%"}, {"frequency_cm-1": 162, "symmetry": "B2g", "relative_intensity": null, "raman_active": true, "kinetic_energy": "La 44%, Te 42%"}]}, "structure": {"cell": {"a": 11.927, "b": 4.52, "c": 14.762}, "sites": [["Ba", "4c", 0.2247, 0.25, 0.0031], ["La", "4c", 0.4854, 0.25, 0.7601], ["Cu", "4c", 0.2602, 0.25, 0.2835], ["Te", "4c", 0.0912, 0.25, 0.3987], ["Te", "4c", 0.2402, 0.25, 0.6806], ["Te", "4c", 0.4447, 0.25, 0.3844]], "relaxed_in": "r²SCAN+rVV10", "starting_structure": "a measured one from the Crystallography Open Database"}, "ground_state": {"method": "r²SCAN+rVV10", "program": "dft", "energy_above_hull_meV_per_atom": 0, "magnetic_order": "none"}, "notes_on_the_results": {"notes": ["The Born charges, as means over directions and each element's atoms, are 2.91 for Ba, 3.89 for La, 0.55 for Cu and −2.45 for Te. A line's dipole needn't follow from the mean Born charges, since their principal values run from 2.36 to 4.96 for La and from −3.32 to −1.57 for Te.", "The remaining notes are on the crystal's structure and ground state.", "The ground state's band edges weren't searched for again with spin–orbit coupling, so its gap with that may be too wide."]}, "run_times": {"this_property": ["r²SCAN+rVV10 finite-difference Γ-point phonons with their ground state (24 atoms, 40 k-points): 8.2 min on 16 vCPUs (AMD EPYC).", "r²SCAN DFPT permittivity and Born charges with their ground state (24 atoms, 40 k-points, further k-points of its own for the field's response): 3.2 min on 16 vCPUs (AMD EPYC).", "Together these used 3.0 vCPU-hours."]}}